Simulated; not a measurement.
{"series": "The residual resistivity of amorphous Co–Ta", "what_changes": "the share of Ta", "about": "These values are gathered from the members' own records, and the series may have further members that aren't given here. A pair of members is compared in the methods that have both. The methods disagree on it if two put it in opposite orders, each by more than any stated margin, and it's otherwise too close to tell if one is within that margin. Signs are counted likewise. A percentage is null where the mean size is within the margin. Agreement between methods doesn't show that they're right.", "quantities": [{"quantity": "the residual resistivity, in µΩ·cm", "methods_and_checks": ["The Kubo–Greenwood formula on plane-wave DFT in VASP, with our own extrapolation from an added scattering rate η to none, in three glasses of about 140 atoms that a learned potential quenched, with their atoms at rest after relaxations by a learned potential and then PBEsol. The cells' scatter leaves a value unsure by several per cent or more, in all the methods alike, so close members' order is unsure. We haven't tested the size of the glass's cell, or the speed of its quench. This method missed its lab check on glasses. r²SCAN (or PBEsol, for one with moments) was off by a factor of 1.5 on average, where our limit for passing is 1.35, against the measured resistivities of 14 amorphous alloys of transition metals with Si, Al or N. It was too low for 12 of them, and sevenfold too low for the richest in Si. It also put two of Ti with Si in the wrong order, among three pairs that differ only in composition. All were of two elements, only one had N, and none had Cu, Ru, Rh, Ir, B, C, O or two transition metals."], "members": [{"member": "35.0 at.% Ta", "note": "Its moments began parallel, and its electrons' spins never flip. Unaligned moments or spin–orbit coupling could raise the value. r²SCAN tends to overestimate metals' moments. It rests on only 2 of the three cells. ", "PBEsol": 148.0, "r²SCAN": 171.0, "LDA": 144.0}, {"member": "50.0 at.% Ta", "note": "Its moments began parallel, and its electrons' spins never flip. Unaligned moments or spin–orbit coupling could raise the value. r²SCAN tends to overestimate metals' moments. ", "PBEsol": 143.0, "r²SCAN": 163.0, "LDA": 139.0}, {"member": "65.0 at.% Ta", "note": "Its moments began parallel, and its electrons' spins never flip. Unaligned moments or spin–orbit coupling could raise the value. r²SCAN tends to overestimate metals' moments.", "PBEsol": 134.0, "r²SCAN": 149.0, "LDA": 130.0}], "agreement": {"margin": 10.0, "all methods": {"on_each_member's_sign": {"agree": 3, "disagree": 0}, "on_each_pair's_order": {"agree": 1, "disagree": 0, "too_close_to_tell": 2}}, "r²SCAN against PBEsol": {"on_each_member's_sign": {"agree": 3, "disagree": 0}, "on_each_pair's_order": {"agree": 1, "disagree": 0, "too_close_to_tell": 2}, "mean_difference": 19.3, "mean_absolute_difference_as_percent_of_the_mean_size": 13.6, "mean_absolute_difference_in_changes_between_members_as_percent_of_their_mean_size": null}, "LDA against PBEsol": {"on_each_member's_sign": {"agree": 3, "disagree": 0}, "on_each_pair's_order": {"agree": 1, "disagree": 0, "too_close_to_tell": 2}, "mean_difference": -4.0, "mean_absolute_difference_as_percent_of_the_mean_size": 2.8, "mean_absolute_difference_in_changes_between_members_as_percent_of_their_mean_size": null}}}]}